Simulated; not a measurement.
{"formula": "BaNi2Ge2", "space_group": "Pnma", "property": "orbital make-up of the electronic states", "method": {"name": "r²SCAN, with Löwdin's projections of the states", "program": "our DFT code", "known_error": "In our tests on 61 crystals, our DFT code and VASP agreed within 0.05 eV on a centre and 1 point on a share nine times in ten, but another choice of orbitals often changes a share by 10 to 60% of itself, and typically moves a centre by 0.1 eV, or by 0.3 for an early metal's d and 0.7 for a metal's p."}, "notes": ["Our DFT code projects the states on free atoms' orbitals, made orthogonal by Löwdin's method, and our own script averages over energy, so counts and shares are approximate.", "A shell's centre is the mean energy of the middle 80% of its filled states, over all its element's atoms, and its marks are the means around their 10% and 90% points. Its count includes its share of the bonds, so a formally empty shell has one too.", "Energies are from the Fermi level, and states are counted down to −12 eV, or −17 for Ba 5p, Ge 4s and Ge 4p. A shell may have gaps between its marks, so its centre is a mean and needn't be a level. Weight in a distant band can pull a mark far out, and the centre too.", "Densities of states are of both spins, and are converged to about 5%, except beside narrow peaks and in dips. Those at the Fermi level are averaged over about 0.1 eV, so beside a steep edge they take in its tail.", "The rest of the states lies in shells that aren't named, such as most elements' outer s, or in no orbital, as between the atoms. Most metals' empty p shells aren't projected on, so their neighbours' counts and shares take in part of that weight.", "The empty d shell of Ba is projected on for the shares, and not for the counts.", "The d shell of Ba is wide enough to take in part of the neighbours' states, so its weight at the Fermi level can be too high.", "These states are calculated without spin–orbit coupling, which would split Ba 5p."], "values": {"filled_shells": {"Ba 5p": {"electrons_per_atom": 6.0, "centre_eV": -13.84, "lower_mark_eV": -14.1, "upper_mark_eV": -13.2}, "Ni 3d": {"electrons_per_atom": 8.9, "centre_eV": -2.16, "lower_mark_eV": -3.6, "upper_mark_eV": -1.1}, "Ge 4s": {"electrons_per_atom": 1.6, "centre_eV": -8.82, "lower_mark_eV": -10.6, "upper_mark_eV": -4.2}, "Ge 4p": {"electrons_per_atom": 3.3, "centre_eV": -3.07, "lower_mark_eV": -6.1, "upper_mark_eV": -0.8}}, "states_at_the_fermi_level_per_eV_per_atom": 0.34, "mean_states_per_eV_per_atom_in_ranges_from_the_fermi_level": {"−1.5 to 0 eV": 0.75, "−0.3 to 0 eV": 0.24, "0 to 0.3 eV": 0.43, "0 to 1.5 eV": 0.5}, "shares_at_the_fermi_level_percent": {"Ni 3d": 38, "Ge 4p": 35, "Ba 5d": 15, "Ge 4s": 4, "the rest": 8}, "states_at_the_fermi_level_per_eV_per_atom_of_its_element": {"Ba 5d": 0.25, "Ni 3d": 0.32, "Ge 4s": 0.032, "Ge 4p": 0.3}}, "structure": {"cell": {"a": 8.301, "b": 11.578, "c": 4.265}, "sites": [["Ba", "4c", 0.1407, 0.25, 0.2429], ["Ni", "8d", 0.1451, 0.5018, 0.8468], ["Ge", "8d", 0.0988, 0.5774, 0.3376]], "relaxed_in": "r²SCAN", "starting_structure": "a calculated one from the Open Quantum Materials Database"}, "ground_state": {"method": "r²SCAN", "program": "our DFT code", "energy_above_hull_meV_per_atom": 0, "magnetic_order": "none"}, "notes_on_the_results": {"notes": ["Within 1.5 eV of the Fermi level the density of states, per eV and atom and averaged over about 0.1 eV, is highest (1.58) at the lower end of that range. Within 1.5 eV of the Fermi level it is lowest (0.22) at −0.25 eV."]}, "run_times": {"this_property": ["Our DFT code, r²SCAN single point with density of states, 2 runs (20 atoms, 120 k-points, 768-point k-mesh for the density of states): 68 to 73 s each on 16 vCPUs (AMD EPYC).", "Of these, the runs added for the analysis of the shells (methods run: r²SCAN) used 19 vCPU-minutes.", "Of these, the runs added for the analysis of the Fermi level (methods run: r²SCAN) used 18 vCPU-minutes.", "A calculation may also rest on runs that weren't added for it."]}}